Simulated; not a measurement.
{"formula": "Ta4VMo3", "space_group": "Pmmm", "property": "orbital make-up of the electronic states", "method": {"name": "r²SCAN, with Löwdin's projections of the states", "program": "our DFT code", "known_error": "In our tests on 61 crystals, our DFT code and VASP agreed within 0.05 eV on a centre and 1 point on a share nine times in ten, but another choice of orbitals often changes a share by 10 to 60% of itself, and typically moves a centre by 0.1 eV, or by 0.3 for an early metal's d and 0.7 for a metal's p."}, "notes": ["Our DFT code projects the states on free atoms' orbitals, made orthogonal by Löwdin's method, and our own script averages over energy, so counts and shares are approximate.", "A shell's centre is the mean energy of the middle 80% of its filled states, over all its element's atoms, and its marks are the means around their 10% and 90% points. Its count includes its share of the bonds, so a formally empty shell has one too.", "Energies are from the Fermi level, and states are counted down to −17 eV. A shell may have gaps between its marks, so its centre is a mean and needn't be a level. Weight in a distant band can pull a mark far out, and the centre too.", "Densities of states are of both spins, and are converged to about 5%, except beside narrow peaks and in dips. Those at the Fermi level are averaged over about 0.1 eV, so beside a steep edge they take in its tail.", "The rest of the states lies in shells that aren't named, such as most elements' outer s, or in no orbital, as between the atoms. Most metals' empty p shells aren't projected on, so their neighbours' counts and shares take in part of that weight.", "These states are calculated without spin–orbit coupling, which would split Ta 5d.", "The remaining notes are on the crystal's structure and ground state.", "A non-collinear magnetic order, of which none was calculated, may be lower.", "r²SCAN can give a metal moments that are too large, or that the real one lacks, and can choose the wrong order."], "values": {"filled_shells": {"Ta 5d": {"electrons_per_atom": 3.9, "centre_eV": -2.07, "lower_mark_eV": -3.9, "upper_mark_eV": -0.6}, "V 3d": {"electrons_per_atom": 3.8, "centre_eV": -1.56, "lower_mark_eV": -3.4, "upper_mark_eV": -0.4}, "Mo 4d": {"electrons_per_atom": 5.4, "centre_eV": -2.02, "lower_mark_eV": -4.0, "upper_mark_eV": -0.5}}, "states_at_the_fermi_level_per_eV_per_atom": 0.78, "mean_states_per_eV_per_atom_in_ranges_from_the_fermi_level": {"−1.5 to 0 eV": 1.27, "−0.3 to 0 eV": 0.81, "0 to 0.3 eV": 0.71, "0 to 1.5 eV": 0.49}, "shares_at_the_fermi_level_percent": {"Ta 5d": 35, "Mo 4d": 31, "V 3d": 19, "the rest": 15}, "states_at_the_fermi_level_per_eV_per_atom_of_its_element": {"Ta 5d": 0.55, "V 3d": 1.19, "Mo 4d": 0.64}}, "structure": {"cell": {"a": 3.215, "b": 4.534, "c": 9.091}, "sites": [["Ta", "1a", 0, 0, 0], ["Ta", "1c", 0, 0, 0.5], ["Ta", "2r", 0, 0.5, 0.2514], ["V", "1f", 0.5, 0.5, 0], ["Mo", "1h", 0.5, 0.5, 0.5], ["Mo", "2s", 0.5, 0, 0.2455]], "relaxed_in": "r²SCAN", "starting_structure": "a calculated one from the Alexandria database"}, "ground_state": {"method": "r²SCAN", "program": "our DFT code", "energy_above_hull_meV_per_atom": 29, "magnetic_order": "antiferromagnetic"}, "notes_on_the_results": {"notes": ["Within 1.5 eV of the Fermi level the density of states, per eV and atom and averaged over about 0.1 eV, is highest (1.79) at −0.80 eV. It stays above half of that from −2.28 to −0.23 eV, which reaches beyond those 1.5 eV. Within 1.5 eV of the Fermi level it is lowest (0.28) at +1.35 eV."]}, "run_times": {"this_property": ["Our DFT code, r²SCAN single point with density of states (16 atoms, 192 k-points, 1,200-point k-mesh for the density of states, spin-polarised): 81 s on 16 vCPUs (AMD EPYC)."]}}